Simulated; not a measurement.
{"formula": "Ca12Al14O33", "space_group": "I-4", "property": "relaxed structure and ground state", "method": {"name": "PBEsol", "program": "VASP 6.6.1", "in_general": "The crystal is relaxed with density functional theory in VASP, a plane-wave PAW code, using PBEsol, a GGA functional, with spin. DFT starts from a learned potential's guess (PET-MAD or PET-OMat) where that lies near the starting structure, and from the starting structure too where the guess goes far. A few collinear magnetic orders are tried wherever a moment survives, and the relaxation keeps the starting symmetry unless such an order lowers it. All this is at 0 K, for perfectly ordered crystals, without zero-point energy, spin–orbit coupling, a Hubbard U or long-range dispersion forces. VASP gives the energies, forces and stresses, and our own optimiser moves the atoms and the cell, with the stress corrected for the finite cutoff.", "caveats": ["The real crystal has an extra oxide ion in a sixth of its cages, at random. This is an ordered model of it."]}, "values": {"volume_Å3_per_atom": 14.5, "density_g_per_cm3": 2.69, "formation_energy_eV_per_atom": -3.083, "band_gap_eV": 2.06, "least_direct_gap_eV": 2.06, "magnetic_order": "none"}, "structure": {"cell": {"a": 11.994, "c": 11.893}, "sites": [["Ca", "4e", 0, 0, 0.3222], ["Ca", "4f", 0, 0.5, 0.5135], ["Ca", "8g", 0.1123, 0.2472, 0.1232], ["Ca", "8g", 0.1347, 0.7535, 0.6234], ["Al", "2a", 0, 0, 0], ["Al", "2c", 0, 0.5, 0.25], ["Al", "8g", 0.0168, 0.7693, 0.8572], ["Al", "8g", 0.0178, 0.7308, 0.3929], ["Al", "8g", 0.1257, 0.2502, 0.6259], ["O", "2b", 0, 0, 0.5], ["O", "8g", 0.0347, 0.1903, 0.7231], ["O", "8g", 0.0363, 0.3095, 0.5261], ["O", "8g", 0.0589, 0.597, 0.3417], ["O", "8g", 0.0618, 0.8934, 0.9211], ["O", "8g", 0.0676, 0.3186, 0.9371], ["O", "8g", 0.0703, 0.1932, 0.307], ["O", "8g", 0.148, 0.712, 0.8145], ["O", "8g", 0.1539, 0.7792, 0.4288]], "relaxed_in": "PBEsol", "starting_structure": "a calculated one from the Alexandria database", "before_relaxation": {"space_group": "I-4", "cell": {"a": 12.117, "c": 12.015}, "sites": [["Ca", "4e", 0, 0, 0.3227], ["Ca", "4f", 0, 0.5, 0.5141], ["Ca", "8g", 0.1116, 0.2468, 0.1232], ["Ca", "8g", 0.1354, 0.7535, 0.6234], ["Al", "2a", 0, 0, 0], ["Al", "2c", 0, 0.5, 0.25], ["Al", "8g", 0.0167, 0.7694, 0.857], ["Al", "8g", 0.0179, 0.7304, 0.3927], ["Al", "8g", 0.1258, 0.2504, 0.6257], ["O", "2b", 0, 0, 0.5], ["O", "8g", 0.0352, 0.1921, 0.7234], ["O", "8g", 0.037, 0.3082, 0.5253], ["O", "8g", 0.0578, 0.5972, 0.3412], ["O", "8g", 0.0599, 0.8933, 0.9209], ["O", "8g", 0.0672, 0.3179, 0.9366], ["O", "8g", 0.0697, 0.1941, 0.3074], ["O", "8g", 0.1475, 0.7116, 0.8161], ["O", "8g", 0.1533, 0.7797, 0.4272]]}}, "notes_on_the_results": {"notes": ["Relaxed Ca₁₂Al₁₄O₃₃: space group I-4, 59 atoms in the primitive cell, 14.50 Å³ per atom, 2.69 g/cm³", "Neighbours: Ca1 has 5 O (1 at 2.11, 2 at 2.38 and 2 at 2.47 Å) [distorted CaO₅ square pyramid; 2 more O at 3.25 Å]. Ca2, Ca3 and Ca4 have 6 O at 2.29 to 2.53 Å [distorted CaO₆ trigonal prism]. Al1, Al2, Al3 and Al5 have 4 O at 1.74 to 1.79 Å [AlO₄ tetrahedron, angles 99 to 117°]. Al4 has 4 O (1 at 1.73, 2 at 1.78 and 1 at 1.79 Å) [AlO₄ tetrahedron, angles 97 to 122°]. O1 has 2 Ca at 2.11 Å (180° apart). O2, O3, O4, O8 and O9 have 2 Al at 1.74 to 1.79 Å (134 to 137° apart) and 2 Ca at 2.33 to 2.53 Å. O5 has 2 Al at 1.75 and 1.76 Å (136° apart) and 1 Ca at 2.29 Å. O6 and O7 have 1 Al at 1.73 to 1.74 Å and 3 Ca at 2.33 to 2.47 Å. The shortest Ca–Al distance is 3.09 Å, Al–Al 3.25 Å and Ca–Ca 3.43 Å.", "Formation energy: −3.083 eV per atom, from fcc Ca (space group Fm-3m), fcc Al (space group Fm-3m) and O₂ molecules.", "Magnetism: no moments survive from a start with parallel spins.", "Band gap (PBEsol): 2.06 eV, direct, at Γ."]}, "run_times": {"this_calculation": ["The learned potential PET-MAD, first guess at the structure, which DFT may not use (59 atoms): 22 s on 4 vCPUs (AMD EPYC).", "VASP, PBEsol single point, 2 runs (59 atoms): 5.0 min (3×3×3 k-mesh) and 5.8 min (2×2×2 k-mesh, spin-polarised, light settings) on 32 vCPUs (AMD EPYC).", "The learned potential PET-OMat, finite-difference Hessian to precondition DFT's relaxation (59 atoms): 23 s on 4 vCPUs (AMD EPYC).", "VASP, PBEsol relaxation (59 atoms, 2×2×2 k-mesh, 4 steps): 16 min on 32 vCPUs (AMD EPYC).", "VASP, PBEsol single point with band energies (59 atoms, 16 k-points, bands at 17 k-points): 11 min on 32 vCPUs (AMD EPYC).", "Together these used 20 vCPU-hours."]}}